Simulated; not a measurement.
{"formula": "Cr(PO4)F", "space_group": "P-1", "property": "band gap and magnetic moments under pressure", "method": {"name": "r²SCAN+U (U = 1 eV on Cr), from cells of slightly less and more volume with the shape and atoms relaxed, at 0 K", "program": "dft", "known_error": "In our tests of r²SCAN on nine mostly stiff crystals without moments, the gap's dE/d ln V was on average 1.0 eV from the measured one and its dE/dP 7 meV per GPa, though a soft crystal's error per GPa can be many times that, and those tests say nothing of a magnet's slopes."}, "notes": ["The remaining notes are on the crystal's structure and ground state.", "r²SCAN+U can choose the wrong magnetic order, or give one to a crystal that really has none."], "caution": "Some of these results are doubtful; see the notes after them.", "structure": {"cell": {"a": 5.057, "b": 5.091, "c": 7.16, "alpha": 107.14, "beta": 109.05, "gamma": 96.7}, "sites": [["Cr", "1a", 0, 0, 0], ["Cr", "1b", 0, 0, 0.5], ["P", "2i", 0.3268, 0.6465, 0.2621], ["O", "2i", 0.1266, 0.6833, 0.3853], ["O", "2i", 0.2592, 0.7961, 0.0993], ["O", "2i", 0.2949, 0.334, 0.1456], ["O", "2i", 0.3627, 0.2293, 0.5789], ["F", "2i", 0.1136, 0.9404, 0.7633]], "relaxed_in": "r²SCAN+U (U = 1 eV on Cr)", "starting_structure": "a calculated one from the Materials Project"}, "values": {"gap_slope_with_pressure_meV_per_GPa": null, "gap_slope_with_log_volume_eV": null, "least_direct_gap_slope_with_log_volume_eV": null, "log_moment_slope_with_log_volume": null, "hydrostatic_bulk_modulus_GPa": null}, "ground_state": {"method": "r²SCAN+U", "program": "dft", "energy_above_hull_meV_per_atom": 45, "band_gap_eV": 0.21, "magnetic_order": "ferromagnetic"}, "notes_on_the_results": {"notes": ["Under pressure the structure rearranges, with atoms moving by up to 0.11 Å, so the numbers that follow may be far off, and don't count as results. With 1% less and more volume (steps of 0.01 in ln V), and the shape and atoms relaxed, in the same magnetic order, the pressure changes by +0.60 and −0.32 GPa, which is a bulk modulus of 46.1 GPa. Each 1% of volume changes a by 0.35%, b by 0.49% and c by 0.08%, and the angles too. The r²SCAN+U gap changes by +46 meV when squeezed and by −62 meV when stretched. Those make no single slope. The squeezed side alone gives a dE/d ln V of −4.63 eV and the stretched side −6.23, and neither counts as a result. The least direct gap changes by +60 meV when squeezed and by −70 meV when stretched. Those make no single slope. The squeezed side alone gives a dE/d ln V of −5.98 eV and the stretched side −7.05, and neither counts as a result. The integral of the spin density's size, which is 0.36 μB per atom, changes by −0.56% when squeezed and by +0.76% when stretched, so d ln m/d ln V is 0.66. The net moment doesn't change.", "The remaining notes are on the crystal's structure and ground state.", "The gap depends on the magnetic order: on the k-points of the final runs in r²SCAN+U, an order with opposed spins at +4.5 meV per Cr has a gap about 0.5 eV wider than the given order's.", "In our tests on oxides of tetravalent or pentavalent Cr, so narrow a gap in r²SCAN with a U was typically a quarter of HSE06's. So it may be several times too narrow, though the only one that we could set against measurement was too wide."]}, "run_times": {"this_property": ["r²SCAN+U relaxation in a fixed cell, 11 runs (14 atoms, 280 k-points, spin-polarised): from 22 s (3 steps) to 2.6 min (6 steps) on 16 vCPUs, summing to 14 min.", "r²SCAN+U single point with band energies, 3 runs (14 atoms, 280 k-points, spin-polarised): from 20 s (bands at 392 k-points) to 27 s (bands at 393 k-points) on 16 vCPUs (AMD EPYC), summing to 73 s.", "Together these used 4.1 vCPU-hours."]}}